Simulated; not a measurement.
{"formula": "Au4Zn2AlSn", "space_group": "R-3m", "property": "orbital make-up of the electronic states", "method": {"name": "r²SCAN, with Löwdin's projections of the states", "program": "our DFT code", "known_error": "In our tests on 61 crystals, our DFT code and VASP agreed within 0.05 eV on a centre and 1 point on a share nine times in ten, but another choice of orbitals often changes a share by 10 to 60% of itself, and typically moves a centre by 0.1 eV, or by 0.3 for an early metal's d and 0.7 for a metal's p."}, "notes": ["Our DFT code projects the states on free atoms' orbitals, made orthogonal by Löwdin's method, and our own script averages over energy, so counts and shares are approximate.", "A shell's centre is the mean energy of the middle 80% of its filled states, over all its element's atoms, and its marks are the means around their 10% and 90% points. Its count includes its share of the bonds, so a formally empty shell has one too.", "In our tests against measurement (in arXiv:1505.05245 and arXiv:2007.11150), r²SCAN put the d states of Zn and Cd 1.6 to 3.2 eV too high.", "Energies are from the Fermi level, and states are counted down to −12 eV, or −17 for Zn 3d, Al 3p, Sn 5s and Sn 5p. A shell may have gaps between its marks, so its centre is a mean and needn't be a level. Weight in a distant band can pull a mark far out, and the centre too.", "Densities of states are of both spins, and are converged to about 5%, except beside narrow peaks and in dips. Those at the Fermi level are averaged over about 0.1 eV, so beside a steep edge they take in its tail.", "These states are calculated without spin–orbit coupling, which would split Au 5d and Sn 5p."], "caution": "Some of these results are doubtful; see the notes after them.", "structure": {"cell": {"a": 4.389, "c": 25.818}, "sites": [["Au", "6c", 0, 0, 0.1057], ["Au", "6c", 0, 0, 0.3676], ["Zn", "6c", 0, 0, 0.2569], ["Al", "3a", 0, 0, 0], ["Sn", "3b", 0, 0, 0.5]], "relaxed_in": "r²SCAN", "starting_structure": "a calculated one from the Alexandria database"}, "values": {"filled_shells": {"Au 5d": {"electrons_per_atom": 9.7, "centre_eV": -5.23, "lower_mark_eV": -7.0, "upper_mark_eV": -3.8}, "Zn 3d": {"electrons_per_atom": 10.0, "centre_eV": -7.89, "lower_mark_eV": -8.2, "upper_mark_eV": -6.8}, "Al 3p": {"electrons_per_atom": 2.7, "centre_eV": -4.84, "lower_mark_eV": -8.5, "upper_mark_eV": -0.9}, "Sn 5s": {"electrons_per_atom": 1.8, "centre_eV": -6.9, "lower_mark_eV": -9.4, "upper_mark_eV": -1.6}, "Sn 5p": {"electrons_per_atom": 2.9, "centre_eV": -3.38, "lower_mark_eV": -7.0, "upper_mark_eV": -0.6}}, "states_at_the_fermi_level_per_eV_per_atom": 0.31, "mean_states_per_eV_per_atom_in_ranges_from_the_fermi_level": {"−1.5 to 0 eV": 0.31, "−0.3 to 0 eV": 0.3, "0 to 0.3 eV": 0.33, "0 to 1.5 eV": 0.31}, "shares_at_the_fermi_level_percent": {"Sn 5p": 21, "Al 3p": 13, "Au 5d": 13, "Sn 5s": 2, "Zn 3d": 1, "the rest": 50}, "states_at_the_fermi_level_per_eV_per_atom_of_its_element": {"Au 5d": 0.079, "Zn 3d": 0.007, "Al 3p": 0.33, "Sn 5s": 0.058, "Sn 5p": 0.52}}, "ground_state": {"method": "r²SCAN", "program": "our DFT code", "energy_above_hull_meV_per_atom": 103, "magnetic_order": "none"}, "notes_on_the_results": {"notes": ["Within 1.5 eV of the Fermi level the density of states, per eV and atom and averaged over about 0.1 eV, is highest (0.34) at +0.15 eV. Within 1.5 eV of the Fermi level it is lowest (0.26) at +0.95 eV.", "The rest of the states lies in shells that aren't named, such as most elements' outer s, or in no orbital, as between the atoms. At the Fermi level it is so large that the named shells are a poor description. Most metals' empty p shells aren't projected on, so their neighbours' counts and shares take in part of that weight."]}, "run_times": {"this_property": ["Our DFT code, r²SCAN single point with density of states (8 atoms, 10×10×10 k-mesh, 18×18×18 k-mesh for the density of states): 40 s on 16 vCPUs (Intel Xeon)."]}}